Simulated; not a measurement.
{"formula": "MgO", "space_group": "Fm-3m", "property": "the band gap in the modified Becke–Johnson potential, a semilocal stand-in for a hybrid", "method": {"name": "the mBJ potential, starting from the crystal as relaxed in r²SCAN", "program": "VASP 6.6.1", "run_in": "mBJ", "in_general": "Tran and Blaha's potential (2009) is made for gaps. It is self-consistent on the ground state's structure and magnetic order, without spin–orbit coupling. In our tests against measured gaps, it erred by 0.2 eV without bias for 29 common s–p semiconductors, where r²SCAN was 0.55 too low. mBJ averaged 0.7 too low for wide-gap insulators, 0.4 for empty d shells and 1.3 for copper(I). Open d shells can be far off. VASP gives the potential and its levels, and our own scripts find the band edges.", "caveats": ["The authors of mBJ fitted its two parameters to the measured band gaps of 23 solids, and this crystal may have been among them."]}, "structure": {"cell": {"a": 4.204}, "sites": [["Mg", "4a", 0, 0, 0], ["O", "4b", 0.5, 0.5, 0.5]], "relaxed_in": "r²SCAN", "starting_structure": "a measured one from the Crystallography Open Database"}, "values": {"band_gap_in_mBJ_in_eV": 7.15, "excess_of_the_least_direct_gap_over_the_band_gap_in_mBJ_in_eV": 0}, "notes_on_the_results": {"notes": ["Band gap in mBJ, by VASP, on the structure that r²SCAN gave: 7.15 eV, direct, at Γ.", "The potential's strength c, which follows from the cell's mean of |∇ρ|/ρ, is 1.43. Becke and Johnson's own potential has c = 1.", "Band gap in r²SCAN itself, by our DFT code in the ground state: 5.68 eV, direct, at Γ."]}, "run_times": {"this_calculation": ["VASP, mBJ ground state and band-edge search (2 atoms, 8×8×8 k-mesh): 31 s on 16 vCPUs (AMD EPYC)."]}}